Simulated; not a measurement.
{"formula": "BaSr2Zn4", "space_group": "Immm", "property": "electric field gradients and quadrupole couplings", "method": {"name": "r²SCAN", "program": "dft", "known_error": "In our tests on 74 crystals, 83 quadrupole couplings of various elements lay typically 10% from the measured ones, and within 25% four times in five, though small ones can be far off."}, "notes": ["The gradients are for atoms at rest. Vzz is the tensor's principal value of largest size. A coupling is the size of eQVzz/h, for the isotope's tabulated quadrupole moment Q (Stone, IAEA, INDC(NDS)-0833, 2021). A site's number counts its element's sites in the structure's order."], "caution": "Some of these results are doubtful; see the notes after them.", "structure": {"cell": {"a": 4.557, "b": 4.603, "c": 20.099}, "sites": [["Ba", "2a", 0, 0, 0], ["Sr", "4j", 0.5, 0, 0.3152], ["Zn", "4i", 0, 0, 0.4329], ["Zn", "4j", 0.5, 0, 0.133]], "relaxed_in": "r²SCAN", "starting_structure": "a calculated one from the Alexandria database"}, "values": {"sites": {"Ba": {"Vzz_1e21_V_per_m2": -6.18, "asymmetry": 0.31, "isotope": "137Ba", "quadrupole_coupling_size_MHz": 35.2, "highest_NQR_line_MHz": 17.9}, "Sr": {"Vzz_1e21_V_per_m2": -1.62, "asymmetry": 0.07, "isotope": "87Sr", "quadrupole_coupling_size_MHz": 11.9, "highest_NQR_line_MHz": 1.99}, "Zn1": {"Vzz_1e21_V_per_m2": 6.53, "asymmetry": 0.18, "Vzz_axis": "along a", "isotope": "67Zn", "quadrupole_coupling_size_MHz": 19.3, "highest_NQR_line_MHz": 5.74}, "Zn2": {"Vzz_1e21_V_per_m2": 5.26, "asymmetry": 0.74, "Vzz_axis": "along a", "isotope": "67Zn", "quadrupole_coupling_size_MHz": 15.5, "highest_NQR_line_MHz": 4.28}}}, "ground_state": {"method": "r²SCAN", "program": "dft", "energy_above_hull_meV_per_atom": 24, "magnetic_order": "none"}, "notes_on_the_results": {"notes": ["At Ba and Sr, a coarser mesh of k-points may change the gradient by up to a quarter, or by 0.04 × 10²¹ V/m² where it is small."]}, "run_times": {"this_property": ["r²SCAN single point with electric field gradients, 2 runs (7 atoms): 13 s (1,125 k-points) and 20 s (1,944 k-points) on 16 vCPUs (AMD EPYC)."]}}